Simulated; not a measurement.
{"formula": "Cs3AuO", "space_group": "P6_3/mmc", "property": "infrared spectrum", "method": {"name": "r²SCAN+rVV10, from the harmonic vibrations at Γ and the Born charges, with the response to a field in r²SCAN", "program": "dft", "known_error": "In our tests of r²SCAN on 200 measured infrared and Raman lines of 41 crystals, half of the frequencies were within 1.6% and nine in ten within 7%, soft ones worst, but no intensity was compared with a measurement."}, "notes": ["By symmetry, the optical modes are A1g + E1g + 3E2g, seen in Raman spectra alone; 2A2u + 3E1u, seen in infrared spectra alone; and A2g + 2B1g + B1u + 2B2u + 2E2u, seen in neither.", "Only a few kinds of bond are examined in naming a mode's motion, so it may also stretch others.", "The lines are at their harmonic, transverse frequencies. Stability away from Γ wasn't calculated. Intensities are areas, averaged over directions and for a mole of the formula as it's written. A relative one has the largest as 100, and is null where symmetry forbids the line. Brackets give the direction of the field that is absorbed. Only the main shares of the kinetic energy are given.", "The values leave out spin–orbit coupling.", "The remaining notes are on the crystal's structure and ground state.", "In our tests on compounds of Rh, Ir, Pd, Pt or Au with oxygen or a halogen, the gap in r²SCAN+rVV10 was typically 30 to 50% narrower than HSE06's, which may itself be too wide."], "caution": "The crystal's structure or ground state is in some doubt; see the notes after the results.", "structure": {"cell": {"a": 7.7, "c": 6.928}, "sites": [["Cs", "6h", 0.8376, 0.6752, 0.25], ["Au", "2c", "1/3", "2/3", 0.25], ["O", "2a", 0, 0, 0]], "relaxed_in": "r²SCAN+rVV10", "starting_structure": "a measured one from the Crystallography Open Database"}, "values": {"infrared_active_lines": 5, "strongest_line_cm-1": 263, "its_intensity_km_per_mol": 887, "total_intensity_km_per_mol": 1583, "highest_polar_longitudinal_frequency_cm-1": 314, "lines": [{"frequency_cm-1": 21, "symmetry": "A2g", "relative_intensity": null, "raman_active": false, "kinetic_energy": "Cs 100%"}, {"frequency_cm-1": 23, "symmetry": "B1g", "relative_intensity": null, "raman_active": false, "kinetic_energy": "Au 100%"}, {"frequency_cm-1": 26, "symmetry": "A2u (∥ c)", "relative_intensity": 0, "raman_active": false, "kinetic_energy": "Au 68%, Cs 31%"}, {"frequency_cm-1": 29, "symmetry": "E2g", "relative_intensity": null, "raman_active": true, "kinetic_energy": "Au 84%, Cs 16%"}, {"frequency_cm-1": 33, "symmetry": "B1u", "relative_intensity": null, "raman_active": false, "kinetic_energy": "Cs 100%"}, {"frequency_cm-1": 39, "symmetry": "E1u (⊥ c)", "relative_intensity": 3, "raman_active": false, "kinetic_energy": "Au 67%, Cs 32%"}, {"frequency_cm-1": 45, "symmetry": "E1g", "relative_intensity": null, "raman_active": true, "kinetic_energy": "Cs 100%"}, {"frequency_cm-1": 51, "symmetry": "E2g", "relative_intensity": null, "raman_active": true, "kinetic_energy": "Cs 84%, Au 16%"}, {"frequency_cm-1": 52, "symmetry": "E2u", "relative_intensity": null, "raman_active": false, "kinetic_energy": "Cs 94%"}, {"frequency_cm-1": 72, "symmetry": "E1u (⊥ c)", "relative_intensity": 0, "raman_active": false, "kinetic_energy": "Cs 98%"}, {"frequency_cm-1": 81, "symmetry": "E2g", "relative_intensity": null, "raman_active": true, "kinetic_energy": "Cs 100%"}, {"frequency_cm-1": 88, "symmetry": "B1g", "relative_intensity": null, "raman_active": false, "kinetic_energy": "Cs 100%"}, {"frequency_cm-1": 106, "symmetry": "B2u", "relative_intensity": null, "raman_active": false, "kinetic_energy": "Cs 99%"}, {"frequency_cm-1": 125, "symmetry": "A1g", "relative_intensity": null, "raman_active": true, "kinetic_energy": "Cs 100%"}, {"frequency_cm-1": 172, "symmetry": "E2u", "relative_intensity": null, "raman_active": false, "kinetic_energy": "O 94%", "motion": "stretches Cs–O"}, {"frequency_cm-1": 208, "symmetry": "A2u (∥ c)", "relative_intensity": 75, "raman_active": false, "kinetic_energy": "O 96%", "motion": "stretches Cs–O"}, {"frequency_cm-1": 263, "symmetry": "E1u (⊥ c)", "relative_intensity": 100, "raman_active": false, "kinetic_energy": "O 95%", "motion": "stretches Cs–O"}, {"frequency_cm-1": 337, "symmetry": "B2u", "relative_intensity": null, "raman_active": false, "kinetic_energy": "O 99%", "motion": "stretches Cs–O"}]}, "ground_state": {"method": "r²SCAN+rVV10", "program": "dft", "energy_above_hull_meV_per_atom": 0, "magnetic_order": "none"}, "notes_on_the_results": {"notes": ["The Born charges, as means over directions and each element's atoms, are 1.29 for Cs, −1.07 for Au and −2.80 for O. A line's dipole needn't follow from the mean Born charges, since their principal values run from 0.80 to 1.70 for Cs.", "The remaining notes are on the crystal's structure and ground state.", "Its volume ends 5% smaller than in the measured structure from which it began, which is beyond the usual error."]}, "run_times": {"this_property": ["r²SCAN+rVV10 finite-difference Γ-point phonons with their ground state (10 atoms, 4×4×4 k-mesh): 35 s on 16 vCPUs (AMD EPYC).", "r²SCAN DFPT permittivity and Born charges with their ground state (10 atoms, 4×4×4 k-mesh, further k-points of its own for the field's response): 18 s on 16 vCPUs (AMD EPYC).", "Together these used 14 vCPU-minutes."]}}